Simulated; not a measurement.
{"formula": "Ag2Bi2O2SeS", "space_group": "P4mm", "property": "spin–orbit splittings at the band edges", "method": {"name": "r²SCAN with spin–orbit coupling", "program": "dft", "known_error": "In our tests on 11 semiconductors with no atom heavier than tellurium, r²SCAN's split-off energies were typically 5% under the measured ones (in Carrier and Wei, arXiv:cond-mat/0403409), while its gaps are usually too narrow, and its spin splittings have had only one test against measurement (Sakano et al., arXiv:1205.3005)."}, "notes": ["The bands, and so the gap, were made self-consistent with spin–orbit coupling, with no atom moved.", "Coordinates of k are in the reciprocal axes of the conventional cell.", "The remaining notes are on the crystal's structure and ground state.", "The ground state's two gaps alone don't show whether spin–orbit coupling has inverted the bands.", "r²SCAN puts Cu's and Ag's filled d levels too high, so such a compound's gap is typically 0.6 to 1.1 eV too narrow, and can close.", "With spin–orbit coupling a gap in r²SCAN is usually too narrow, unless the bands are inverted, so it needn't be nearer the real one than the gap without."], "caution": "Some of these results are doubtful; see the notes after them.", "structure": {"cell": {"a": 3.967, "c": 9.389}, "sites": [["Ag", "2c", 0.5, 0, 0], ["Bi", "1a", 0, 0, 0.356], ["Bi", "1b", 0.5, 0.5, 0.6194], ["O", "2c", 0.5, 0, 0.4865], ["Se", "1a", 0, 0, 0.7914], ["S", "1b", 0.5, 0.5, 0.1914]], "relaxed_in": "r²SCAN", "starting_structure": "a calculated one from the Open Quantum Materials Database"}, "values": {"r²SCAN_gap_without_the_coupling_eV": 0.79, "r²SCAN_gap_with_the_coupling_eV": 0.55, "valence_top_at": "near k = (0.19, 0.19, 0)", "conduction_bottom_at": "Z", "valence_spin_splitting_meV": 73, "conduction_spin_splitting_meV": 0, "conduction_spin_splitting_coefficient_α_eV_Å": 0.14}, "ground_state": {"method": "r²SCAN", "program": "dft", "energy_above_hull_meV_per_atom": 6, "magnetic_order": "none"}, "notes_on_the_results": {"notes": ["In so narrow a gap the coupling may have inverted the bands, which this calculation doesn't check.", "r²SCAN's gap with the coupling, 0.55 eV, is well under HSE06's with spin–orbit coupling, 0.92, which can make the spin splittings many times too large.", "Without the coupling, neither edge is a threefold level that lies clear of the other bands, so no split-off energy is given.", "Spins at the valence edge: the band's two branches lie 73 meV apart. The edge is a valley away from the k-points at which time reversal makes them meet, so it has no linear coefficient. Of such points the band comes nearest to the edge at X, 207 meV lower, near which its branches part by 2αk, with α of 0.07 eV Å along [0 1 0], under 0.05 along [1 0 0], and next to nothing at right angles to both.", "Spins at the conduction edge: the band's two branches lie within 1 meV of each other. Near Z they part by 2αk, with a linear coefficient α of 0.14 eV Å across [0 0 1] and next to nothing along it. The spins circle round the point at right angles to k, in Rashba's pattern. Their component along any one axis makes up at most 50% of their squared length, with each direction of k weighted by its splitting squared. Rashba's pattern makes up 100% of the spins' squared length, with the same weights."]}, "run_times": {"this_property": ["r²SCAN+SOC single point with band energies (8 atoms, 100 k-points, with a search for the band edges over many further k-points): 25 s on 16 vCPUs (AMD EPYC)."]}}